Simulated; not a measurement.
{"formula": "CuMnInSe3", "space_group": "Cm", "property": "magnetic ordering temperature, exchange couplings and magnons", "method": {"name": "r²SCAN linear response, with a classical Monte Carlo", "program": "The DFT code and UppASD 6.0.2"}, "notes": ["The spins are turned slightly, with all the electrons free to relax, and the energy is mapped on E = −Σ J e·e over pairs of unit vectors, so a positive J favours parallel spins.", "The magnons are from linear spin-wave theory without anisotropy.", "The Curie–Weiss temperature is much rougher than an ordering temperature, and can have the wrong sign where couplings compete.", "A coupling's neighbours are the number of such pairs that an atom of its first site has, on average.", "With the same couplings, quantum spins S would have mean-field and Curie–Weiss temperatures (S + 1)/S times as large as these classical ones.", "The remaining notes are on the crystal's structure and ground state.", "Without a U, the gap in r²SCAN+rVV10 of a compound with moments on an open d shell can be several times too narrow.", "r²SCAN+rVV10 can choose the wrong magnetic order, or give one to a crystal that really has none."], "caution": "Some of these results are doubtful; see the notes after them.", "structure": {"cell": {"a": 13.602, "b": 4.104, "c": 5.775, "beta": 115.13}, "sites": [["Cu", "2a", 0, 0, 0], ["Mn", "2a", 0.3407, 0, 0.3521], ["In", "2a", 0.6657, 0, 0.6893], ["Se", "2a", 0.1631, 0, 0.402], ["Se", "2a", 0.4975, 0, 0.7837], ["Se", "2a", 0.8455, 0, 0.1049]], "relaxed_in": "r²SCAN+rVV10", "starting_structure": "a calculated one, made by putting other elements into a structure from the Materials Project or the Crystallography Open Database and relaxing it with the learned potential PET-OMat"}, "values": {"neel_temperature_K": 31, "mean_field_temperature_K": 143, "curie_weiss_temperature_K": -162, "model_keeps_the_order": true, "magnon_bandwidth_meV": 16, "fastest_magnon_speed_km_per_s": 9.6, "slowest_magnon_speed_km_per_s": 1.2, "mean_spins_with_what_they_induce_μB": {"Mn": 4.94}, "chief_couplings": [{"pair": "Mn–Mn", "distance_Å": 4.1, "neighbours": 2, "spins": "opposed", "J_meV": -17.9}, {"pair": "Mn–Mn", "distance_Å": 7.08, "neighbours": 4, "spins": "opposed", "J_meV": -0.36}, {"pair": "Mn–Mn", "distance_Å": 7.1, "neighbours": 8, "spins": "half opposed", "J_meV": -0.45}]}, "ground_state": {"method": "r²SCAN+rVV10", "program": "dft", "energy_above_hull_meV_per_atom": 24, "magnetic_order": "antiferromagnetic"}, "notes_on_the_results": {"notes": ["In this calculation it is an insulator.", "All of one atom's couplings add up to: Mn +37.1 meV. In such a sum each counts as positive where it favours this order. The model fades them out between 7 and 14 Å, and each sum is of the faded ones, though the chief couplings are given whole. In the model, parallel spins lie 39 meV per spin above this order, with the structure held.", "In the model this order is stable against every small turn, so no spiral, canting or other order lies lower.", "In one direction its order has next to no stiffness, since its layers or chains are hardly coupled or since couplings cancel, and a lone layer or chain of such spins never quite orders. So the Monte Carlo's figure is only an estimate: the temperature at which the order spreads across the finite sample that was simulated, or across one of its layers. Whether and where the real crystal orders would depend on its anisotropy and on quantum fluctuations, which are left out.", "The response is on a k-mesh of 120 points, with a smearing of 0.05 eV.", "For Cr, Mn, Fe and Ni, r²SCAN's couplings are usually too strong (judging by Alaei et al., arXiv:2504.15764). Classical spins order too low, which partly hides that in the temperature."]}, "run_times": {"this_property": ["r²SCAN single point (12 atoms, 60 k-points, spin-polarised, light settings): 10 s on 16 vCPUs (AMD EPYC).", "r²SCAN single point with exchange couplings (12 atoms, 120 k-points, spin-polarised): 9.7 min on 16 vCPUs (Intel Xeon).", "UppASD, classical Heisenberg Monte Carlo temperature scan with the model's ground state and spin waves (2 spins and 76 couplings per cell, supercells of some thousands of spins): 78 s on 2 vCPUs (AMD EPYC).", "Together these used 2.7 vCPU-hours."]}}